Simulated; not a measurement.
{"formula": "Fe2AuCl6", "space_group": "C2", "property": "relaxed structure and formation energy", "method": {"name": "r²SCAN+U+rVV10 (U = 2.5 eV on Fe)", "program": "dft", "known_error": "On oxides and halides with a U in our tests, it missed measured formation enthalpies by 0.03 eV per atom and volumes by 2% on average. Its competing phases and elements may have used any of our builds. Put on one zero, their energies agreed within 0.13 meV per atom in nine of ten, but about one magnetic run in fifty ended in another state."}, "notes": ["A learned potential took the relaxation's first steps, and DFT finished it. No distortion of lower symmetry was looked for, except any that an order of spins or orbitals brings, so the crystal may be unstable against one.", "The values with spin–orbit coupling rest on a further run, with no atom moved and the spins started along c. All the others leave it out.", "The hull is built from a list of measured and predicted phases of these elements, in the same method. Most of those were relaxed by a learned potential and then loosely by DFT, which in a few left the potential's cell as it was.", "The energies of the metals with a U, and of O₂, F₂ and Cl₂, each have a shift that is fitted to measured formation enthalpies.", "A label such as Fe1 counts that element's sites, in the structure's order.", "The formation energy is relative to Fe's fitted energy, fcc Au and Cl₂'s fitted energy.", "Our list of phases has no other structure of this formula, so none was compared.", "In our tests on five chlorides and bromides, the gap in r²SCAN with a U was up to 1.5 eV too narrow.", "r²SCAN+U+rVV10 can choose the wrong magnetic order, or give one to a crystal that really has none.", "With a U, an order of the d orbitals can distort a crystal far more than it really does."], "caution": "Some of these results are doubtful; see the notes after them.", "values": {"formation_energy_eV_per_atom": -0.806, "energy_above_hull_meV_per_atom": 130, "band_gap_eV": 1.2, "gap_is_direct": false, "least_direct_gap_eV": 1.33, "density_g_per_cm3": 3.72, "volume_Å3_per_atom": 25.86, "magnetic_order": "ferrimagnetic", "kind_of_order_is_decided_in_this_method": false, "net_moment_μB_per_formula_unit": 1.0, "formation_energy_with_spin_orbit_eV_per_atom": -0.798, "band_gap_with_spin_orbit_eV": 1.12, "dimensions_of_bonding": 1, "is_polar": true, "nearest_neighbours_Å": {"Fe–Cl": 2.15, "Au–Cl": 2.29}, "neighbours": {"Fe1": "4 Cl (1 at 2.15, 1 at 2.25 and 2 at 2.27 Å) [FeCl₄ tetrahedron, angles 106 to 117°]", "Fe2": "4 Cl at 2.20 to 2.45 Å [FeCl₄ tetrahedron, uneven bonds, angles 95 to 120°]", "Au1": "4 Cl (2 at 2.32 and 2 at 2.97 Å, the nearest two 171° apart) [AuCl₄, with angles of 92, 93, 109 and 171°; 2 more Cl at 3.38 Å]", "Au2": "4 Cl (2 at 2.29 and 2 at 3.20 Å, the nearest two 176° apart) [AuCl₄, with angles of 85, 97, 114 and 176°; 2 more Cl at 3.36 Å]", "Cl1 and Cl4": "1 Fe at 2.15 to 2.20 Å and 1 Au at 2.97 to 3.20 Å (Fe–Cl–Au 120 to 125°)", "Cl2 and Cl3": "2 Fe at 2.25 to 2.45 Å (107 to 112° apart)", "Cl5 and Cl6": "1 Au at 2.29 to 2.32 Å and 1 Fe at 2.27 to 2.32 Å (Au–Cl–Fe 89 to 95°)"}, "shortest_distances_of_other_pairs_Å": {"Fe–Au": 3.2, "Fe–Fe": 3.75}, "lowest_mixture_of_other_formulas": [{"formula": "FeCl3", "space_group": "R-3", "share_of_atoms": 0.889, "formation_energy_eV_per_atom": -1.054, "structure_is_from": "the Materials Project"}, {"formula": "Au", "share_of_atoms": 0.111}], "energy_above_that_mixture_meV_per_atom": 130}, "structure": {"cell": {"a": 13.138, "b": 11.193, "c": 6.461, "beta": 101.48}, "sites": [["Fe", "4c", 0.1932, 0, 0.0559], ["Fe", "4c", 0.2181, 0.1813, 0.5524], ["Au", "2a", 0, 0.8207, 0], ["Au", "2b", 0, 0.35, 0.5], ["Cl", "4c", 0.112, 0.6672, 0.3457], ["Cl", "4c", 0.1301, 0.0162, 0.3565], ["Cl", "4c", 0.1333, 0.1588, 0.8546], ["Cl", "4c", 0.1401, 0.5058, 0.8651], ["Cl", "4c", 0.1447, 0.343, 0.353], ["Cl", "4c", 0.1457, 0.8372, 0.8507]], "relaxed_in": "r²SCAN+U+rVV10 (U = 2.5 eV on Fe)", "before_relaxation": {"source": "a calculated one from the Alexandria database", "space_group": "C2/c", "cell": {"a": 14.034, "b": 13.907, "c": 6.411, "beta": 105.04}, "sites": [["Fe", "8f", 0.2327, 0.0799, 0.3237], ["Au", "4e", 0, 0.2076, 0.25], ["Cl", "8f", 0.1112, 0.3965, 0.6084], ["Cl", "8f", 0.1442, 0.2068, 0.1407], ["Cl", "8f", 0.1801, 0.061, 0.638]]}}, "notes_on_the_results": {"notes": ["The crystal's relaxation moved far from the starting structure.", "The crystal's relaxation began in space group C2/c with 18 atoms in the primitive cell, and didn't keep that symmetry.", "Through its 4 Cl, each Fe shares corners with 2 Fe (Fe–Cl–Fe 107 to 112°) and 2 Au. Through its 4 Cl, each Au shares corners with 4 Fe.", "The strongest bonds, judged by their lengths, form chains, and the shortest contact between those is Au–Cl at 2.97 Å.", "The magnetic order is undecided, since the lowest states are too close to rank with confidence.", "The gap depends on the order: in r²SCAN+U+rVV10 and on the same k-points, another state, with opposed spins and no net moment, has a gap that is 0.07 eV wider.", "Occupations of the d shells' natural orbitals, out of 1 for each spin, with U = 2.5 eV on Fe: Fe2, majority 1.00 × 2, 0.99 × 3 and minority 0.99, 0.11 × 2, 0.07, 0.04; Fe1, majority 1.00 × 4, 0.99 and minority 0.28, 0.26, 0.22, 0.14, 0.12.", "The electrons with a U may settle in several states, and this is the lowest that a search found in this cell. The orbitals with a U have less symmetry than the starting structure, and the atoms were free to follow.", "The band gap runs from the top of the valence bands at a point near k = (0.51, 0, 0.28) in the majority spin to the bottom of the conduction bands at a point near k = (0.56, 0.07, 0.44) in the other. At their nearest, the two edges' k-points lie 0.17 Å⁻¹ apart. The least direct gap within one spin lies at the zone-boundary point k = (0, 0, 0.5). Here k is in the reciprocal axes of the conventional cell."]}, "run_times": {"relaxation_and_ground_state": ["The learned potential PET-OMat, first guess at the structure, which DFT may not use (18 atoms): 8 s on 4 vCPUs (Intel Xeon).", "r²SCAN+U+rVV10 single point (18 atoms, 24 k-points, spin-polarised): 55 s on 16 vCPUs (Intel Xeon).", "r²SCAN+U+rVV10 search for the lowest filling of the orbitals, 3 runs (18 atoms, 9 k-points, spin-polarised, light settings): 70 s to 16 min each on 4 vCPUs (Intel Xeon), summing to 20 min.", "r²SCAN+U+rVV10 single point, 26 runs (spin-polarised): from 13 s (18 atoms, 12 k-points, light settings) to 77 s (36 atoms, 6 k-points, light settings) on 16 vCPUs (Intel Xeon), summing to 14 min.", "r²SCAN+U+rVV10 single point, 7 runs (18 atoms, light settings): from 13 s (12 k-points, spin-polarised) to 33 s (18 k-points, spin-polarised) on 4 vCPUs (Intel Xeon), summing to 2.7 min.", "r²SCAN+U+rVV10 relaxation, 8 runs (18 atoms, spin-polarised): from 21 s (24 k-points, 2 steps) to 3.1 min (36 k-points, 12 steps) on 16 vCPUs (Intel Xeon), summing to 14 min.", "r²SCAN+U+rVV10 single point with band energies, 4 runs (18 atoms, spin-polarised): from 21 s (12 k-points, bands at 19 k-points) to 2.3 min (90 k-points, bands at 78 k-points) on 16 vCPUs (Intel Xeon), summing to 4.1 min.", "r²SCAN+U+rVV10+SOC single point with band energies (18 atoms, 12 k-points, bands at 19 k-points): 93 s on 16 vCPUs (Intel Xeon).", "Together these used 11 vCPU-hours."]}}